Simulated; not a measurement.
{"property": "formation energy and charge levels of a defect in a 2D semiconductor or insulator", "host": "monolayer WS₂ (2H)", "formula": "WS2", "defect": "Be on a site of S", "symbol": "Be_S", "series": ["Atoms on a site of S, in monolayer WS₂, with what is put in changing", "Monolayers with Be on the site of an anion, with the host changing"], "method": "Plane-wave PAW DFT in our DFT code, on a free-standing monolayer that repeats only in its plane, with no symmetry and no vibrations. r²SCAN+rVV10 made 71 rough relaxations in a cell of 48 sites at one k-point, from different sites, remade bonds, random moves and net spins, and from the lowest neutral shapes among 120 relaxations in a learned potential. The search had no starts from the learned potential PET-MAD. In 3,051 other cases its starts gave a neutral form over 0.1 eV (4% of a typical gap) below the other first starts' in 1.0%, and such a form of another defect in 2.4%. That test covered only neutral states. r²SCAN+rVV10 relaxed the lowest few at each charge in the main cell of 108 sites at Γ, and HSE06, which has no dispersion here, relaxed the lowest few of those, and each charge's shape at the next. r²SCAN+rVV10 also tried HSE06's lowest. rev-vdW-DF2 relaxed only r²SCAN+rVV10's lowest, or failing that HSE06's. Each of these three functionals has its own lattice, which is held. Forces were brought under 0.025 eV/Å. The charges from −2 to +2 were tried. The screened hybrid is a single point on HSE06's structure. It is r²SCAN with a share of exact exchange that follows the sheet's calculated screening, from 7% at short range to 100% at long range. Spin–orbit coupling is only in the values that name it, which are single points with any moment along the normal. Each listed charge's lowest state in the main cell was tested by our DFT code's search for lower electronic states. A charged cell is corrected to a lone defect by our own form of the dielectric-slab correction (after Komsa and others, Phys. Rev. X 4, 031044), with r²SCAN+rVV10's static polarisabilities and the far atoms' potentials.", "lab_check_and_known_error": "This kind missed its lab check for levels, sites and ionisation energies, and passed it for the type of doping. The levels were measured by tunnelling in Mo and W dichalcogenides on substrates, while these sheets are free, and are themselves uncertain by 0.1 to 0.35 eV. With spin–orbit shifts added, HSE06's one-electron levels missed 21 measured depths by 0.30 eV on average (14% of the gap, against a mark of 10%), mostly by being shallower, and ordered 87% of clearly different pairs rightly. Its charge transition levels missed 12 by 0.29 eV (15%), the screened hybrid's by 0.27 (14%), and both ordered only 55% rightly. HSE06 had the measured type of doping in 24 of 26 cases, and the site, shape or spin in 10 of 14, some of them measured on thicker crystals, and two hosts' ionisation energies missed by 3% on average. Before doubtful measurements were set aside those were 25 of 29, 10 of 15 and, for three hosts, 6%. No formation energy was checked against a measurement. In r²SCAN+rVV10, and mostly in Mo and W dichalcogenides, a cell about twice as large moved formation energies and levels by 0.02 eV on average (under 1% of the mean energy or gap), though a shallow carrier's can move by 0.2. In that functional VASP repeated 49 formation energies to 0.02 eV on average (0.7% of their mean size), and 99 levels to under 0.01 eV (0.3% of the gap). In 59 cases from across this kind, a search with three times the starts found an HSE06 state that was over 0.1 eV lower (4% of a typical gap) at 10 of 195 charges, by up to 0.85 eV, though at none in a Mo or W dichalcogenide.", "definitions": "A defect counts as named while its guests stay near their sites and no other atom leaves its own by most of a bond. Other defects of the same atoms, such as swaps, weren't searched in full. Charge transition levels are thermodynamic, between the lowest shapes and spins found at each charge, and include the weakly screened energy of charging a sheet in vacuum. Of the band gaps, only the screened hybrid's and G₀W₀'s have that energy too, so a level just beyond another method's edge (a negative depth) can be inside a free sheet's gap. The screened hybrid's depths can be a few tenths of an eV too large, as its gap is mostly wider than G₀W₀'s and lacks spin–orbit coupling. A substrate or a dielectric would narrow the gap, and make donors and acceptors shallower. A carrier spreads over the cell if its mean weight on the outer half of the atoms is over 60% of that on all. A charge that is only such a carrier isn't counted, and a method that doesn't hold a charge has no value for its levels. A defect that is positive at mid-gap acts as a donor, and one that is negative as an acceptor, while a neutral one may still be a deep trap. There two charges are given where a level lies within 0.1 eV, and a neutral defect's spread carrier counts as given up. The screening length is 2π times the in-plane polarisability. One-electron levels are Kohn–Sham eigenvalues above that method's valence band, aligned by the far atoms with no charge correction. They're among the ten bands on either side of the last filled one, less those that spread over the cell. Without spin or spin–orbit coupling each holds two electrons. HSE06's solid reservoirs have r²SCAN+rVV10's cells, which are scaled to its own minimum unless they hold layers, chains or molecules. In a limit that is rich in one of the host's elements, the monolayer sets the other's, and no further compound is considered. A method in which the monolayer is unstable against its elements has no such limits. Heights count from the bent sheet, and nearest atoms are in Å from the defect's middle, with z along the normal. Moments are Hirshfeld's. A small v is a vacancy.", "notes": ["Be_S(0) has another spin within 0.05 eV in HSE06, so its spin is undecided.", "In the screened hybrid the charge -2 is stable over less than 0.15 eV, which is within the method's error."], "host_values": {"lattice_constants_Å": {"HSE06": [3.159], "r²SCAN+rVV10": [3.17], "rev-vdW-DF2": [3.173]}, "bonds_in_HSE06_Å": {"W–S": [2.4]}, "band_gap_eV": {"HSE06": 2.36, "screened hybrid": 2.93, "r²SCAN+rVV10": 1.97, "rev-vdW-DF2": 1.86, "r²SCAN+rVV10 with spin–orbit coupling": 1.71, "G₀W₀ from r²SCAN, on HSE06's structure": 2.7}, "valence_band_from_the_vacuum_eV": {"HSE06": -6.11, "screened hybrid": -6.43, "r²SCAN+rVV10": -5.95, "rev-vdW-DF2": -5.93, "r²SCAN+rVV10 with spin–orbit coupling": -5.72}, "static_screening_length_in_r²SCAN+rVV10_Å": 37.7, "formation_energy_eV_per_formula_unit": {"HSE06": -2.74, "r²SCAN+rVV10": -2.55, "rev-vdW-DF2": -2.49}}, "formation_energy_when_neutral_eV": {"from hcp Be and α-S": {"HSE06": 4.48, "r²SCAN+rVV10": 4.52, "rev-vdW-DF2": 4.41}, "on the two limits": "They are lower bounds, since a guest's own compounds with the host's elements may form first, which can raise them by several eV.", "W-rich, with Be from hcp Be": {"HSE06": 3.11, "r²SCAN+rVV10": 3.25, "rev-vdW-DF2": 3.16}, "S-rich, with Be from hcp Be": {"HSE06": 4.48, "r²SCAN+rVV10": 4.52, "rev-vdW-DF2": 4.41}}, "charge_with_the_Fermi_level_at_mid_gap": {"HSE06": "0", "screened hybrid": "0", "r²SCAN+rVV10": "0", "rev-vdW-DF2": "0"}, "charges_stable_within_the_gap": {"HSE06": [1, 0, -1], "screened hybrid": [1, 0, -1, -2]}, "charge_transition_levels": [{"transition": "(+2/+1)", "from_the_vacuum_eV": {"HSE06": -6.44, "screened hybrid": -6.47, "r²SCAN+rVV10": -6.45, "rev-vdW-DF2": -6.44, "r²SCAN+rVV10 with spin–orbit coupling": -6.43}, "above_the_valence_band_eV": {"HSE06": -0.32, "screened hybrid": -0.04, "r²SCAN+rVV10": -0.5, "rev-vdW-DF2": -0.51, "r²SCAN+rVV10 with spin–orbit coupling": -0.7}, "below_the_conduction_band_eV": {"HSE06": 2.69, "screened hybrid": 2.97, "r²SCAN+rVV10": 2.47, "rev-vdW-DF2": 2.38, "r²SCAN+rVV10 with spin–orbit coupling": 2.42}}, {"transition": "(+1/0)", "from_the_vacuum_eV": {"HSE06": -5.42, "screened hybrid": -5.43, "r²SCAN+rVV10": -5.43, "rev-vdW-DF2": -5.49, "r²SCAN+rVV10 with spin–orbit coupling": -5.42}, "above_the_valence_band_eV": {"HSE06": 0.69, "screened hybrid": 1.0, "r²SCAN+rVV10": 0.52, "rev-vdW-DF2": 0.44, "r²SCAN+rVV10 with spin–orbit coupling": 0.31}, "below_the_conduction_band_eV": {"HSE06": 1.67, "screened hybrid": 1.93, "r²SCAN+rVV10": 1.45, "rev-vdW-DF2": 1.42, "r²SCAN+rVV10 with spin–orbit coupling": 1.4}}, {"transition": "(0/-1)", "from_the_vacuum_eV": {"HSE06": -4.74, "screened hybrid": -4.74, "r²SCAN+rVV10": -4.75, "rev-vdW-DF2": -4.84, "r²SCAN+rVV10 with spin–orbit coupling": -4.73}, "above_the_valence_band_eV": {"HSE06": 1.37, "screened hybrid": 1.69, "r²SCAN+rVV10": 1.2, "rev-vdW-DF2": 1.09, "r²SCAN+rVV10 with spin–orbit coupling": 0.99}, "below_the_conduction_band_eV": {"HSE06": 0.99, "screened hybrid": 1.24, "r²SCAN+rVV10": 0.77, "rev-vdW-DF2": 0.77, "r²SCAN+rVV10 with spin–orbit coupling": 0.72}}, {"transition": "(-1/-2)", "from_the_vacuum_eV": {"HSE06": -3.59, "screened hybrid": -3.58, "r²SCAN+rVV10": -3.6, "rev-vdW-DF2": -3.69, "r²SCAN+rVV10 with spin–orbit coupling": -3.59}, "above_the_valence_band_eV": {"HSE06": 2.52, "screened hybrid": 2.85, "r²SCAN+rVV10": 2.35, "rev-vdW-DF2": 2.23, "r²SCAN+rVV10 with spin–orbit coupling": 2.13}, "below_the_conduction_band_eV": {"HSE06": -0.16, "screened hybrid": 0.08, "r²SCAN+rVV10": -0.38, "rev-vdW-DF2": -0.37, "r²SCAN+rVV10 with spin–orbit coupling": -0.42}}], "agreement_of_the_methods": "HSE06, r²SCAN+rVV10 and rev-vdW-DF2 agree on the sign of the formation energy from the elements, and span 0.11 eV, or 2% of the largest. HSE06, screened hybrid, r²SCAN+rVV10 and rev-vdW-DF2 agree on its charge at mid-gap. From the vacuum, the 4 functionals' (+2/+1) levels span 0.03 eV, or 1% of HSE06's gap. From the vacuum, the 4 functionals' (+1/0) levels span 0.07 eV, or 3% of HSE06's gap. From the vacuum, the 4 functionals' (0/-1) levels span 0.10 eV, or 4% of HSE06's gap. From the vacuum, the 4 functionals' (-1/-2) levels span 0.11 eV, or 5% of HSE06's gap.", "states": [{"charge": 2, "method": "HSE06", "net_spin_μB": 0, "structure": "One Be lies 0.14 Å beyond the sheet's outer plane of atoms, bridging two atoms, with 2 S at 1.99 Å and 3 W at 2.42 (×2) and 2.71 Å. A site of S is empty, and around it W–W is 3.10 Å, against 3.16 Å in the perfect sheet.", "Bader_charges_e": ["Be +1.30"], "one_electron_levels_in_the_gap_eV": {"HSE06": ["1.16: empty, 65% on W, 30% on S, 5% on Be", "1.28: empty, 64% on W, 32% on S", "1.96: empty, 47% on W, 35% on S, 18% on Be"], "r²SCAN+rVV10 with spin–orbit coupling": ["0.52 (×2): empty", "0.70 (×2): empty", "1.30 (×2): empty", "1.55 (×2): empty"]}, "charge_correction_eV": 3.17, "nearest_atoms": ["Be 0.00 0.75 1.69", "S -1.59 1.96 1.64", "S 1.59 1.96 1.64", "W -1.55 0.14 -0.07", "W 1.55 0.14 -0.07", "W 0.00 -2.54 -0.07", "W 0.00 2.89 0.02", "S 1.55 -3.43 1.52", "S -1.54 -3.43 1.52", "S -3.11 -0.76 1.52", "S 3.11 -0.76 1.51", "S 0.00 -0.74 -1.64"]}, {"charge": 1, "method": "HSE06", "net_spin_μB": 1, "structure": "One Be lies 1.33 Å sideways from a site of S, with 2 S at 2.06 Å and 3 W at 2.38 (×2) and 2.78 Å. From it, that site's other neighbours are 1 W at 3.45 Å.", "largest_moments_μB": ["W 0.38", "W 0.38"], "Bader_charges_e": ["Be +1.33"], "one_electron_levels_in_the_gap_eV": {"HSE06": ["0.44: up, filled, 63% on W, 30% on S, 7% on Be", "1.63: up, empty, 65% on W, 31% on S", "2.13: up, empty, 52% on W, 33% on S, 16% on Be", "1.56: down, empty, 63% on W, 30% on S, 7% on Be", "1.68: down, empty, 64% on W, 31% on S, 5% on Be", "2.15: down, empty, 52% on W, 32% on S, 16% on Be"], "r²SCAN+rVV10 with spin–orbit coupling": ["0.28: filled", "0.89: empty", "1.01: empty", "1.08: empty", "1.47 (×2): empty"]}, "charge_correction_eV": 0.81, "nearest_atoms": ["Be 0.00 0.66 1.55", "S -1.58 1.99 1.60", "S 1.58 1.99 1.60", "W 0.00 -2.40 -0.05", "W -1.62 0.22 -0.13", "W 1.62 0.22 -0.13", "W 0.00 2.96 -0.01", "S 1.56 -3.31 1.52", "S -1.56 -3.31 1.52", "S 3.14 -0.67 1.49", "S -3.14 -0.67 1.49", "S 0.00 -0.65 -1.66"]}, {"charge": 0, "method": "HSE06", "net_spin_μB": 2, "structure": "One Be lies 0.06 Å inwards from a site of S, with 3 W at 2.39 Å.", "largest_moments_μB": ["W 0.40", "W 0.40", "W 0.40", "Be 0.29"], "Bader_charges_e": ["Be +1.27"], "one_electron_levels_in_the_gap_eV": {"HSE06": ["0.12 (×2): up, filled, 62% on W, 29% on S, 9% on Be", "1.31 (×2): down, empty, 54% on W, 27% on S, 20% on Be"], "r²SCAN+rVV10 with spin–orbit coupling": ["0.71: empty", "0.75: empty"]}, "nearest_atoms": ["Be 0.00 0.00 1.45", "W 1.58 0.91 -0.09", "W 0.00 -1.82 -0.09", "W -1.58 0.91 -0.09", "S 0.00 0.00 -1.64", "S 3.10 0.00 1.51", "S 1.55 -2.69 1.52", "S -1.55 2.69 1.51", "S 1.55 2.69 1.51", "S -3.11 0.00 1.51", "S -1.56 -2.69 1.51"], "next_states_found": [{"higher_by_eV": {"HSE06": 0.01}, "net_spin_μB": 0, "structure": "One Be lies 0.10 Å inwards and 0.63 Å sideways from a site of S, with 3 W at 2.29 (×2) and 2.73 Å."}, {"higher_by_eV": {"HSE06": 0.13}, "net_spin_μB": 0, "structure": "One Be lies 0.05 Å inwards from a site of S, with 3 W at 2.38 (×2) and 2.40 Å. Its moments are opposed (a broken-symmetry state), so this isn't a true gap between multiplets."}]}, {"charge": -1, "method": "HSE06", "net_spin_μB": 1, "structure": "One Be lies 0.16 Å inwards and 0.12 Å sideways from a site of S, with 3 W at 2.29, 2.33 and 2.39 Å.", "largest_moments_μB": ["W 0.43", "W 0.20", "Be 0.13"], "Bader_charges_e": ["Be +1.35"], "one_electron_levels_in_the_gap_eV": {"HSE06": ["0.54 (×2): up, filled, 55% on W, 28% on S, 17% on Be", "0.68: down, filled, 54% on W, 27% on S, 20% on Be", "1.70: down, empty, 55% on W, 27% on S, 18% on Be"], "r²SCAN+rVV10 with spin–orbit coupling": ["0.38: filled", "0.44: filled", "0.53: filled", "1.10: empty"]}, "charge_correction_eV": 0.76, "nearest_atoms": ["Be 0.00 0.00 1.34", "W 1.48 0.97 -0.12", "W -0.18 -1.83 -0.10", "W -1.70 0.89 -0.09", "S -0.12 0.01 -1.64", "S 2.99 0.03 1.50", "S 1.41 -2.66 1.50", "S -1.65 2.68 1.51", "S 1.45 2.72 1.51", "S -3.23 -0.02 1.51", "S -1.70 -2.69 1.51"]}, {"charge": -2, "method": "HSE06", "net_spin_μB": 0, "structure": "One Be lies 0.25 Å inwards from a site of S, with 3 W at 2.30 Å.", "Bader_charges_e": ["Be +1.39"], "one_electron_levels_in_the_gap_eV": {"HSE06": ["0.13: filled, 56% on W, 43% on S", "1.03 (×2): filled, 55% on W, 26% on S, 19% on Be"], "r²SCAN+rVV10 with spin–orbit coupling": ["0.87 (×4): filled"]}, "charge_correction_eV": 3.12, "nearest_atoms": ["Be 0.00 0.00 1.25", "W 0.00 -1.85 -0.11", "W 1.61 0.93 -0.11", "W -1.61 0.93 -0.11", "S 0.00 0.00 -1.63", "S -1.55 2.69 1.50", "S 1.55 -2.69 1.50", "S 3.10 0.00 1.50", "S 1.55 2.69 1.50", "S -3.10 0.00 1.50", "S -1.55 -2.69 1.50"]}], "lowest_neutral_shapes_of_the_search": [{"method": "r²SCAN+rVV10, roughly, in the small cell", "above_the_lowest_eV": 0.0, "net_spin_μB": 2, "structure": "One Be lies 0.05 Å inwards from a site of S, with 3 W at 2.39 Å."}, {"method": "r²SCAN+rVV10, roughly, in the small cell", "above_the_lowest_eV": 0.02, "net_spin_μB": 0, "structure": "One Be lies 0.09 Å inwards and 0.62 Å sideways from a site of S, with 3 W at 2.29 (×2) and 2.72 Å."}], "run_times": ["r²SCAN+rVV10 single point in our DFT code (48 atoms): 13 s on 4 vCPUs (AMD EPYC).", "r²SCAN+rVV10 rough relaxations of the search, up to eight in turn, in our DFT code, 17 runs (48 atoms): 37 to 824 s each on 4 vCPUs (AMD EPYC 9755).", "relaxations with a learned potential, and not DFT (48 atoms): 9 s on one shared H100.", "r²SCAN+rVV10 single point in our DFT code, 7 runs (108 atoms): 21 to 102 s each on 16 vCPUs (AMD EPYC, AMD EPYC 9755, Intel Xeon 6975P-C).", "r²SCAN+rVV10 relaxation in our DFT code, 8 runs (108 atoms): 62 to 196 s each on 16 vCPUs (AMD EPYC 9755, AMD EPYC 9845).", "HSE06 single point in our DFT code (108 atoms): 15 s on one H200.", "HSE06 relaxation in our DFT code, 13 runs (108 atoms): 12 to 24 s each on one H100.", "HSE06 search for a lower electronic state in our DFT code, 6 runs (108 atoms): 30 to 50 s each on one H100.", "r²SCAN+rVV10 search for a lower electronic state in our DFT code, 6 runs (108 atoms): 310 to 503 s each on 16 vCPUs (AMD EPYC 9755).", "screened hybrid single point in our DFT code (108 atoms): 20 s on one H200.", "screened hybrid single point with a search for a lower electronic state in our DFT code, 5 runs (108 atoms): 38 to 97 s each on one H100.", "rev-vdW-DF2 single point in our DFT code (108 atoms): 19 s on 16 vCPUs (AMD EPYC).", "rev-vdW-DF2 relaxation with a search for a lower electronic state in our DFT code, 5 runs (108 atoms): 71 to 310 s each on 16 vCPUs (AMD EPYC 9755, Intel Xeon 6975P-C).", "r²SCAN+rVV10 spin–orbit single point in our DFT code (108 atoms): 9 s on one H200.", "r²SCAN+rVV10 spin–orbit single point with a search for a lower electronic state in our DFT code, 5 runs (108 atoms): 18 to 36 s each on one H100."]}